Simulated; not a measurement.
{"formula": "Ba2PaWO6", "space_group": "Fm-3m", "property": "electric field gradients and quadrupole couplings", "method": {"name": "r²SCAN+U (U = 3 eV on W)", "program": "dft", "known_error": "In our tests on 74 crystals, none a known magnet or with a U, 83 quadrupole couplings lay typically 10% from the measured ones, but small ones can be far off, and in four salts with nearly degenerate d orbitals Fe's Mössbauer splittings were mostly 1.6 to 3 times too large."}, "notes": ["The gradients are for atoms at rest. Vzz is the tensor's principal value of largest size. A coupling is the size of eQVzz/h, for the isotope's tabulated quadrupole moment Q (Stone, IAEA, INDC(NDS)-0833, 2021).", "Spin–orbit coupling is left out, which can move the gradients at and beside Pa and W. In our tests it moved some heavy elements' by next to nothing, and Bi's in Bi₂Se₃ by over half.", "We haven't compared a gradient at W with measurement, so the known error doesn't cover it.", "The gradients are those of the magnetic state, whose order, uneven filling of the orbitals or slight distortion can give a site a gradient or an asymmetry that the structure's symmetry forbids. Where it makes a site's atoms differ, the largest is given. An NQR line leaves out the hyperfine field of that order, which would split it.", "The remaining notes are on the crystal's structure and ground state.", "Few compounds of Pa have been made, so a missing competing phase is likelier than usual.", "The gap in r²SCAN+U may be too narrow, but a U on Mo or W can also open a gap in a crystal that is really a metal.", "The magnetic orders were compared without spin–orbit coupling, which is strong on W, and can change which is lowest.", "r²SCAN+U can choose the wrong magnetic order, or give one to a crystal that really has none."], "caution": "The crystal's structure or ground state is in some doubt; see the notes after the results.", "values": {"sites": {"Ba": {"Vzz_1e21_V_per_m2": 0.0}, "Pa": {"Vzz_1e21_V_per_m2": null}, "W": {"Vzz_1e21_V_per_m2": 0.21, "asymmetry": 0.0}, "O": {"Vzz_1e21_V_per_m2": 1.18, "asymmetry": 0.11, "Vzz_axis": "along ⟨100⟩ (along its bonds to Pa and W)", "isotope": "17O", "quadrupole_coupling_size_MHz": 0.731, "highest_NQR_line_MHz": 0.219}}}, "structure": {"cell": {"a": 8.565}, "sites": [["Ba", "8c", 0.25, 0.25, 0.25], ["Pa", "4a", 0, 0, 0], ["W", "4b", 0.5, 0.5, 0.5], ["O", "24e", 0.2532, 0, 0]], "relaxed_in": "r²SCAN+U (U = 3 eV on W)", "starting_structure": "a calculated one from the Alexandria database"}, "ground_state": {"method": "r²SCAN+U", "program": "dft", "energy_above_hull_meV_per_atom": 78, "magnetic_order": "antiferromagnetic"}, "notes_on_the_results": {"notes": ["In 10²¹ V/m², Vzz comes out as −0.22 (asymmetry 0.00) at Pa. That isn't given as a value, since the f shell may be partly filled, and this calculation can't be relied on for which of its orbitals are filled.", "Among the atoms of O, Vzz lies along 3 different directions.", "By Löwdin's projections, O's p orbital along the axis of Vzz holds 1.59 electrons, and the two across it 1.66 each on average. These counts move charge from anions to cations, so they compare only between sites with like neighbours, and to about 0.03 electron. In our tests an imbalance of under 0.2 electron followed the gradient poorly.", "The remaining notes are on the crystal's structure and ground state.", "The lowest calculated mixture of competing phases rests on the fitted energy of W, with which that metal's compounds are usually off by 0.1 eV for each of its atoms, and seldom by over 0.3. Alloys and other metal-rich compounds of W are left out in r²SCAN+U, and one of them might lower the mixture."]}, "run_times": {"this_property": ["r²SCAN+U single point with electric field gradients (20 atoms, 108 k-points, spin-polarised): 50 s on 4 vCPUs (AMD EPYC).", "r²SCAN+U single point (20 atoms, 108 k-points, spin-polarised): 46 s on 4 vCPUs (AMD EPYC).", "Together these used 6.4 vCPU-minutes."]}}